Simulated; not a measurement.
{"formula": "ScHf2P", "space_group": "Cmcm", "property": "relaxed structure and formation energy", "method": {"name": "r²SCAN", "program": "dft", "known_error": "On compounds other than oxides and halides in our tests, it missed measured formation enthalpies by 0.06 eV per atom and volumes by 1.6% on average. Its competing phases and elements may have used any of our builds. Put on one zero, their energies agreed within 0.13 meV per atom in nine of ten, but about one magnetic run in fifty ended in another state."}, "notes": ["A learned potential took the relaxation's first steps, and DFT finished it. No distortion of lower symmetry was looked for, except any that an order of spins or orbitals brings, so the crystal may be unstable against one.", "The values with spin–orbit coupling rest on a further run, with no atom moved and the spins started along c. All the others leave it out.", "The hull is built from a list of measured and predicted phases of these elements, in the same method. Most of those were relaxed by a learned potential and then loosely by DFT, which in a few left the potential's cell as it was.", "In our tests the cohesive energies of 22 transition metals missed by 0.4 eV per atom on average, and a compound carries its elements' errors in proportion.", "The states at the Fermi level are averaged over about 0.1 eV.", "The formation energy is relative to hcp Sc (ferromagnetic in r²SCAN, unlike the real metal; the moments lower that metal by about 40 meV per Sc atom), hcp Hf and black P (measured enthalpies usually start from red P or else from white P, which lies higher).", "Our list of phases has no other structure of this formula, so none was compared."], "caution": "Some of these results are doubtful; see the notes after them.", "structure": {"cell": {"a": 3.543, "b": 10.626, "c": 8.309}, "sites": [["Sc", "4c", 0, 0.066, 0.25], ["Hf", "8f", 0, 0.3605, 0.047], ["P", "4c", 0, 0.7649, 0.25]], "relaxed_in": "r²SCAN", "before_relaxation": {"source": "a calculated one from the Alexandria database", "space_group": "Cmcm", "cell": {"a": 3.525, "b": 10.646, "c": 8.356}, "sites": [["Sc", "4c", 0, 0.0653, 0.25], ["Hf", "8f", 0, 0.361, 0.0459], ["P", "4c", 0, 0.7636, 0.25]]}}, "values": {"formation_energy_eV_per_atom": -0.829, "energy_above_hull_meV_per_atom": 51, "cohesive_energy_eV_per_atom": 5.86, "band_gap_eV": 0.0, "states_at_fermi_level_per_eV_per_atom": 0.5, "unenhanced_sommerfeld_coefficient_mJ_per_K2_per_mol_of_atoms": 1.17, "density_g_per_cm3": 9.19, "volume_Å3_per_atom": 19.55, "magnetic_order": "ferromagnetic", "kind_of_order_is_decided_in_this_method": false, "net_moment_μB_per_formula_unit": 0.78, "formation_energy_with_spin_orbit_eV_per_atom": -0.83, "band_gap_with_spin_orbit_eV": 0.0, "states_at_fermi_level_with_spin_orbit_per_eV_per_atom": 0.51, "dimensions_of_bonding": 3, "is_polar": false, "nearest_neighbours_Å": {"Hf–P": 2.65, "Sc–P": 2.76}, "neighbours": {"Sc": "3 P (2 at 2.76 and 1 at 3.20 Å, the nearest two 80° apart), 10 Hf (4 at 3.14, 4 at 3.28 and 2 at 3.55 Å) and 2 Sc at 3.54 Å", "Hf": "3 P (2 at 2.65 and 1 at 2.80 Å), 6 Hf at 3.04 to 3.54 Å and 5 Sc (2 at 3.14, 2 at 3.28 and 1 at 3.55 Å)", "P": "6 Hf (4 at 2.65 and 2 at 2.80 Å) and 3 Sc (2 at 2.76 and 1 at 3.20 Å)"}, "lowest_mixture_of_other_formulas": [{"formula": "Sc3P2", "space_group": "Pnma", "share_of_atoms": 0.417, "formation_energy_eV_per_atom": -1.425, "structure_is_from": "the Materials Project"}, {"formula": "Hf3P", "space_group": "P4_2/n", "share_of_atoms": 0.333, "formation_energy_eV_per_atom": -0.86, "structure_is_from": "the Materials Project"}, {"formula": "Hf", "share_of_atoms": 0.25}], "energy_above_that_mixture_meV_per_atom": 51}, "notes_on_the_results": {"notes": ["Through its 3 P, Sc shares edges with 2 Hf, and corners with 6 Sc (Sc–P–Sc 80 to 140°) and 14 Hf. Through its 3 P, Hf shares edges with 1 Sc and 3 Hf, and corners with 7 Sc and 9 Hf (Hf–P–Hf 84 to 138°).", "The magnetic order is undecided, since the lowest states are too close to rank with confidence. DFT often gives a metal weak moments that the real one lacks, so this one's may not be real."]}, "run_times": {"relaxation_and_ground_state": ["The learned potential PET-MAD, first guess at the structure, which DFT may not use (8 atoms): 12 s on 4 vCPUs (AMD EPYC).", "r²SCAN single point, 8 runs (8 atoms): from 9 s (240 k-points, light settings) to 32 s (240 k-points, spin-polarised, light settings) on 4 vCPUs (AMD EPYC), summing to 2.9 min.", "r²SCAN single point, 10 runs (spin-polarised): from 16 s (16 atoms, 120 k-points, light settings) to 74 s (32 atoms, 72 k-points, light settings) on 16 vCPUs (AMD EPYC), summing to 6.2 min.", "r²SCAN relaxation (8 atoms, 288 k-points, spin-polarised, 6 steps): 21 s on 16 vCPUs (AMD EPYC).", "r²SCAN single point with band energies (8 atoms, 576 k-points, bands at 238 k-points, spin-polarised): 36 s on 16 vCPUs (AMD EPYC).", "r²SCAN single point with density of states (8 atoms, 108 k-points, 864-point k-mesh for the density of states, spin-polarised): 20 s on 16 vCPUs (AMD EPYC).", "r²SCAN+SOC single point with density of states (8 atoms, 108 k-points, 864-point k-mesh for the density of states): 33 s on 16 vCPUs (AMD EPYC).", "Together these used 2.3 vCPU-hours."]}}